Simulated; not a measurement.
{"formula": "Li3NiCoMnO6", "space_group": "C2", "property": "relaxed structure and ground state", "method": {"name": "vdW-DF3-opt2", "program": "VASP 6.6.1", "in_general": "The crystal is relaxed with density functional theory in VASP, a plane-wave PAW code, using vdW-DF3-opt2, a nonlocal van der Waals functional, with spin. DFT starts from a learned potential's guess (PET-MAD or PET-OMat) where that lies near the starting structure, and from the starting structure too where the guess goes far. A few collinear magnetic orders are tried wherever a moment survives, and the relaxation keeps the starting symmetry unless such an order lowers it. All this is at 0 K, for perfectly ordered crystals, without zero-point energy, spin–orbit coupling or a Hubbard U. VASP gives the energies, forces and stresses, and our own optimiser moves the atoms and the cell, with the stress corrected for the finite cutoff.", "caveats": ["This functional's exchange is a GGA's, which makes a magnetic insulator's gap far too narrow, or closes it. In our test rev-vdW-DF2 gave NiCl₂ 1.0 eV, where HSE06 gave 4.2.", "The real crystal has Ni, Co and Mn mixed on one site. This is an ordered model of it."]}, "notes": ["This functional's exchange is a GGA's, which makes a magnetic insulator's gap far too narrow, or closes it. In our test rev-vdW-DF2 gave NiCl₂ 1.0 eV, where HSE06 gave 4.2."], "caution": "Some of these results are doubtful; see the notes after them.", "structure": {"cell": {"a": 4.958, "b": 8.585, "c": 4.983, "beta": 109.48}, "sites": [["Li", "2a", 0, 0, 0], ["Li", "2a", 0, 0.3293, 0], ["Li", "2a", 0, 0.6706, 0], ["Ni", "2b", 0, 0.1656, 0.5], ["Co", "2b", 0, 0.8325, 0.5], ["Mn", "2b", 0, 0.499, 0.5], ["O", "4c", 0.2252, 0.6647, 0.7272], ["O", "4c", 0.2483, 0.4909, 0.2764], ["O", "4c", 0.2488, 0.3417, 0.7242]], "relaxed_in": "vdW-DF3-opt2", "starting_structure": "a calculated one from the Materials Project", "before_relaxation": {"space_group": "C2", "cell": {"a": 5.041, "b": 8.854, "c": 5.12, "beta": 108.85}, "sites": [["Li", "2a", 0, 0, 0], ["Li", "2a", 0, 0.3322, 0], ["Li", "2a", 0, 0.6652, 0], ["Ni", "2b", 0, 0.1656, 0.5], ["Co", "2b", 0, 0.8304, 0.5], ["Mn", "2b", 0, 0.4996, 0.5], ["O", "4c", 0.2273, 0.658, 0.7309], ["O", "4c", 0.2406, 0.496, 0.2742], ["O", "4c", 0.2451, 0.3435, 0.7255]]}}, "values": {"volume_Å3_per_atom": 8.33, "density_g_per_cm3": 4.81, "formation_energy_eV_per_atom": -1.768, "band_gap_eV": 0.73, "least_direct_gap_eV": 0.75, "magnetic_order": "ferrimagnetic", "net_spin_moment_μB_per_formula_unit": 1.0, "largest_atomic_spin_moment_μB": 2.4}, "notes_on_the_results": {"notes": ["Relaxed Li₃NiCoMnO₆: space group C2, 12 atoms in the primitive cell, 8.33 Å³ per atom, 4.81 g/cm³", "Neighbours: Li1, Li2 and Li3 have 6 O at 2.03 to 2.16 Å [LiO₆ octahedron, angles 83 to 97°]. Ni has 6 O (4 at 2.03 and 2 at 2.04 Å) [NiO₆ octahedron, angles 84 to 96°]. Co has 6 O (4 at 1.93 and 2 at 1.94 Å) [CoO₆ octahedron, angles 84 to 93°]. Mn has 6 O (4 at 1.92 and 2 at 1.93 Å) [MnO₆ octahedron, angles 84 to 93°]. O1, O2 and O3 have 1 Mn at 1.92 to 1.93 Å, 1 Co at 1.93 to 1.94 Å, 3 Li at 2.03 to 2.16 Å and 1 Ni at 2.03 to 2.04 Å. The shortest Li–Li distance is 2.83 Å, Li–Co 2.85 Å, Ni–Co 2.86 Å, Li–Ni 2.86 Å, Co–Mn 2.86 Å, Ni–Mn 2.86 Å and Li–Mn 2.87 Å.", "Formation energy: −1.768 eV per atom, from bcc Li (space group Im-3m), ferromagnetic fcc Ni (space group Fm-3m), ferromagnetic hcp Co (space group P6_3/mmc), antiferromagnetic fcc Mn (space group Fm-3m, not its usual form) and O₂ molecules.", "Magnetism: undecided, since the lowest states are too close to rank with confidence. One has opposed spins and no net moment, and the results here are for another, which is ferrimagnetic, with a net moment of 1.00 μB per formula unit (μ₀M = 0.117 T). Spins are opposed in all of the Mn–Ni pairs at 2.86 Å. The moments within atomic spheres, whose radii are about 0.4 of each atom's shortest bond and so grow with it, are Ni −1.41, Mn 2.40, O1 −0.05, O2 −0.05, O3 −0.05 μB.", "No state is clearly lower than this one, of those found from 18 collinear starts. On the structure relaxed from parallel spins, rougher runs with fewer k-points give the states these energies in meV per Ni or Mn atom, by the share of pairs that are opposed: 2/3 of Mn–Ni at 2.86 Å, half at 4.99 Å and all of Ni–Ni at 5.00 Å, −10.1; 2/3 of Mn–Ni at 2.86 Å, half at 4.99 Å and none of Ni–Ni at 5.00 Å, −9.6; 2/3 of Mn–Ni at 2.86 Å, all at 4.99 Å and none of Ni–Ni at 5.00 Å, −9.4; all of Mn–Ni at 2.86 Å, none at 4.99 Å and all of Ni–Ni at 5.00 Å, −8.5; this order (all of Mn–Ni at 2.86 Å, all at 4.99 Å and none of Ni–Ni at 5.00 Å), −8.1; parallel, 0. With each relaxed and with the full k-points, this state lies 11.9 meV per Ni or Mn atom below parallel spins. The order that is lowest in the list has no final run to set against this one, so the pattern of the opposed spins is in doubt. The gap depends on the order: in vdW-DF3-opt2 and on the same k-points, the other state, with opposed spins and no net moment, has a gap that is 0.11 eV wider. The list leaves out further states, from −9.3 up.", "Band gap (vdW-DF3-opt2): 0.73 eV, indirect, from the zone-boundary point k = (0, 1, 0) to a point near k = (0.33, 1, −0.17). Both edges belong to the minority spin. The least direct gap within one spin is 0.75 eV, at a point near k = (0.35, 1, −0.31). Here k is in the reciprocal axes of the conventional cell."], "on_the_method": {"caveats": ["The order that is lowest in the list has no final run to set against this one, so the pattern of the opposed spins is in doubt."]}}, "run_times": {"this_calculation": ["VASP, vdW-DF3-opt2 single point, 15 runs (12 atoms): from 44 s (100 k-points, light settings) to 3.4 min (5×5×5 k-mesh, spin-polarised, light settings) on 16 vCPUs, summing to 31 min.", "VASP, vdW-DF3-opt2 single point, 12 runs (24 atoms, spin-polarised): from 67 s (48 k-points, light settings) to 11 min (108 k-points) on 32 vCPUs, summing to 41 min.", "The learned potential PET-OMat, finite-difference Hessian to precondition DFT's relaxation, 3 runs: from 10 s to 11 s (both of those: 12 atoms) on 4 vCPUs (AMD EPYC), summing to 31 s.", "VASP, vdW-DF3-opt2 relaxation, 2 runs (12 atoms, 96 k-points, spin-polarised): 4.7 min (4 steps) and 4.7 min (3 steps) on 16 vCPUs (AMD EPYC).", "VASP, vdW-DF3-opt2 relaxation (24 atoms, 48 k-points, spin-polarised, 4 steps): 10 min on 32 vCPUs (Intel Xeon).", "VASP, vdW-DF3-opt2 single point with band energies (12 atoms, 6×6×6 k-mesh, bands at 430 k-points, spin-polarised): 8.6 min on 16 vCPUs (Intel Xeon).", "Together these used 40 vCPU-hours."]}}